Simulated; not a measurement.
{"formula": "Ba2Ni(BO3)2", "space_group": "R-3m", "property": "magnetic ordering temperature, exchange couplings and magnons", "method": {"name": "r²SCAN+U (U = 2.4 eV on Ni) fit to collinear orders' energies, with a classical Monte Carlo", "program": "The DFT code and UppASD 6.0.2", "known_error": "On oxides and fluorides with a U it was mostly too low, and came within a quarter of the measured ordering temperature for 7 of 9 in our first test but only 1 of 11 in a second, where it gave 0.1 to 2 times the measured one, and it was far too high for a ferromagnetic iodide."}, "notes": ["These values belong to the calculated collinear order, which may well not be the real one, and another order would have others.", "The couplings are from the energies of collinear orders, with the relaxed crystal held. 6 runs were made, in cells of up to 22 atoms. The k-meshes have 36 to 49 points.", "They are fitted to E = −Σ J e·e over pairs of unit vectors, so a positive J favours parallel spins. There are 3 couplings, out to 8.3 Å, which take in those of longer bonds. They have as many terms as there are energies, so nothing tests the fit.", "The model leaves out anisotropy, which can hold a collinear order against a small gain.", "The Curie–Weiss temperature is much rougher than an ordering temperature, and can have the wrong sign where couplings compete.", "A coupling's neighbours are the number of such pairs that an atom of its first site has, on average.", "With the same couplings, quantum spins S would have mean-field and Curie–Weiss temperatures (S + 1)/S times as large as these classical ones.", "With a U the couplings and magnons may still be too strong. Classical spins order too low, which can hide that in the temperature.", "The remaining notes are on the crystal's structure and ground state.", "In our tests on oxides of divalent Mn or Ni, the gap in r²SCAN with a U was mostly too narrow, by up to 1.8 eV.", "r²SCAN+U can choose the wrong magnetic order, or give one to a crystal that really has none."], "caution": "Some of these results are doubtful; see the notes after them.", "values": {"neel_temperature_K": null, "mean_field_temperature_K": null, "curie_weiss_temperature_K": -31, "model_keeps_the_order": false, "magnon_bandwidth_meV": null, "mean_spins_with_what_they_induce_μB": {"Ni": 2.0}, "chief_couplings": [{"pair": "Ni–Ni", "distance_Å": 5.34, "neighbours": 6, "spins": "67% opposed", "J_meV": -1.24}, {"pair": "Ni–Ni", "distance_Å": 6.3, "neighbours": 6, "spins": "67% opposed", "J_meV": -0.1}, {"pair": "Ni–Ni", "distance_Å": 8.26, "neighbours": 6, "spins": "parallel", "J_meV": 0.0}]}, "structure": {"cell": {"a": 5.343, "c": 16.49}, "sites": [["Ba", "6c", 0, 0, 0.2239], ["Ni", "3a", 0, 0, 0], ["B", "6c", 0, 0, 0.4096], ["O", "18h", 0.1498, 0.8502, 0.5901]], "relaxed_in": "r²SCAN+U (U = 2.4 eV on Ni)", "starting_structure": "a calculated one from the Open Quantum Materials Database"}, "ground_state": {"method": "r²SCAN+U", "program": "dft", "energy_above_hull_meV_per_atom": 5, "magnetic_order": "antiferromagnetic"}, "notes_on_the_results": {"notes": ["All of one atom's couplings add up to: Ni +2.71 meV. In such a sum each counts as positive where it favours this order. In the model, parallel spins lie 5.4 meV per spin above this order, with the structure held.", "Cooled in UppASD, the model ends in a spiral or canted state, 0.51 meV per spin below this order. That gain is 27.5% of the cooled state's energy. In that state the Ni–Ni pairs at 5.34 Å that are parallel in this order have a mean cosine of −0.38, and the Ni–Ni pairs at 5.34 Å that are opposed in this order have a mean cosine of −0.56.", "In a classical Monte Carlo (UppASD) the cooled state orders at 4.6 K, against 14 K in mean field. Since that state isn't the collinear order that was calculated, neither of its temperatures is given as a value. In one direction its order has next to no stiffness, since its layers or chains are hardly coupled or since couplings cancel, and a lone layer or chain of such spins never quite orders. So the Monte Carlo's figure is only an estimate: the temperature at which the order spreads across the finite sample that was simulated, or across one of its layers. Whether and where the real crystal orders would depend on its anisotropy and on quantum fluctuations, which are left out."]}, "run_times": {"this_property": ["r²SCAN+U single point, 6 runs (22 atoms, spin-polarised): from 14 s (49 k-points) to 22 s (36 k-points) on 4 vCPUs (AMD EPYC), summing to 1.8 min.", "UppASD, classical Heisenberg Monte Carlo temperature scan with the model's ground state (2 spins and 18 couplings per cell, supercells of some thousands of spins): 20 s on 16 vCPUs (Intel Xeon).", "Together these used 13 vCPU-minutes."]}}